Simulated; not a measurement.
{"formula": "InBr3", "space_group": "R-3", "property": "band gap", "method": {"name": "HSE06, without phonons or spin–orbit coupling, but for the values that name the coupling", "program": "dft", "known_error": "In our tests on 31 oxides and halides of Zn, Cd, Ga, In, Ge, Sn or Sb, HSE06's gap was nearly always narrower than the measured one, by 0.55 eV on average."}, "notes": ["HSE06's band edges were sought on its k-mesh, at points where the ground state's bands lie at or near their edges, and where its own levels pointed to a narrower gap. So a place that symmetry doesn't fix is usually taken from those bands, and is only rough.", "The change that spin–orbit coupling makes to the gap is from HSE06 made self-consistent with it.", "Coordinates of k are in the reciprocal axes of the conventional cell."], "structure": {"cell": {"a": 6.721, "c": 18.9}, "sites": [["In", "6c", 0, 0, 0.1662], ["Br", "18f", 0.0011, 0.3467, 0.418]], "relaxed_in": "r²SCAN+rVV10", "starting_structure": "a calculated one from the Open Quantum Materials Database"}, "values": {"band_gap_eV": 3.81, "gap_type": "indirect", "valence_top_at": "near k = (0.3, −0.15, 0.19)", "conduction_bottom_at": "Γ", "least_direct_gap_eV": 3.85, "least_direct_gap_at": "Γ", "band_gap_with_spin_orbit_eV": 3.68, "gap_type_with_spin_orbit": "indirect, but nearly direct", "valence_top_with_spin_orbit_at": "near k = (0.25, −0.12, 0.13)", "least_direct_gap_with_spin_orbit_eV": 3.7}, "ground_state": {"method": "r²SCAN+rVV10", "program": "dft", "energy_above_hull_meV_per_atom": 0, "band_gap_eV": 3.17, "magnetic_order": "none"}, "notes_on_the_results": {"notes": ["At their nearest, the two edges' k-points lie 0.29 Å⁻¹ apart."]}, "run_times": {"this_property": ["HSE06 single point with band energies (8 atoms, 25 k-points, bands at 5 k-points): 14 s on 16 vCPUs (Intel Xeon).", "r²SCAN+SOC single point with band energies (8 atoms, 3×3×3 k-mesh, with a search for the band edges over many further k-points): 4 s on 16 vCPUs (Intel Xeon).", "HSE06+SOC single point with band energies (8 atoms, 25 k-points, bands at 2 k-points): 53 s on 16 vCPUs (Intel Xeon).", "r²SCAN single point, 2 runs (8 atoms): 6 s (50 k-points) and 9 s (196 k-points) on 4 vCPUs (Intel Xeon).", "r²SCAN single point with band energies, 3 runs (8 atoms, 50 k-points): from 6 s (bands at 18 k-points) to 8 s (bands at 41 k-points) on 4 vCPUs (Intel Xeon), summing to 20 s.", "Together these used 21 vCPU-minutes."]}}